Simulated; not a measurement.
{"formula": "Mg7In", "space_group": "I4/mmm", "property": "surface energy and work function", "of": {"face": "(1 1 4)", "termination": "Mg7In, with Mg7In at 2.59 Å beneath it as cut"}, "method": {"name": "r²SCAN on a slab", "program": "dft", "known_error": "In our r²SCAN tests, work functions were 0.2 eV too low on average and up to 0.7 (37 faces of 16 crystals), and five elements' mean surface energies within 21% of measurement; compounds' are untested."}, "notes": ["The surface stress is rough: in our test on one face of a metal, it went from 0.8 to 1.9 N/m with the mesh and the thickness.", "The cut breaks 25.9 Mg–Mg (3.15 to 3.22 Å) and 8.6 Mg–In (3.15 to 3.16 Å) bonds per nm², for the two new faces together.", "The slab is bare and stoichiometric. A learned potential (PET-OMat) chose its cut and starting positions, from which r²SCAN relaxed it. A reconstruction may have been missed, and no other thickness was tried."], "structure": {"cell": {"a": 4.467, "c": 18.014}, "sites": [["Mg", "2a", 0, 0, 0], ["Mg", "4e", 0, 0, 0.2481], ["Mg", "8g", 0, 0.5, 0.1234], ["In", "2b", 0, 0, 0.5]], "relaxed_in": "r²SCAN", "starting_structure": "a calculated one from the Alexandria database", "slab": {"atoms": 32, "thickness_A": 10.3, "surface_cell": {"a": 6.32, "b": 11.45, "gamma": 74.0}}}, "values": {"surface_energy_J_per_m2": 0.58, "work_function_eV": 3.86, "tensile_surface_stress_averaged_over_directions_N_per_m": 1.2, "outer_atoms_move_out_from_slab_middle_A": {"Mg": 0.05, "In": 0.02}}, "ground_state": {"method": "r²SCAN", "program": "dft", "energy_above_hull_meV_per_atom": 10, "magnetic_order": "none"}, "run_times": {"this_property": ["The learned potential PET-OMat, first guess at the structure, which DFT may not use (8 atoms): 8 s on 4 vCPUs (Intel Xeon).", "The learned potential PET-OMat, screening and relaxations of candidate slabs, 3 runs (at most 112 atoms): from 22 s (1 face) to 2.5 min (14 faces) on 16 vCPUs (AMD EPYC), summing to 3.6 min.", "r²SCAN relaxation in a fixed cell, 5 runs (cell with vacuum, 4 steps): from 16 s (16 atoms, 81 k-points) to 56 s (32 atoms, 36 k-points) on 16 vCPUs, summing to 3.0 min.", "r²SCAN single point, 7 runs: from 9 s (16 atoms, 169 k-points, cell with vacuum) to 63 s (32 atoms, 45 k-points, cell with vacuum) on 16 vCPUs, summing to 4.8 min.", "r²SCAN single point, 2 runs (8 atoms): 74 s (1,352 k-points) and 2.0 min (1,170 k-points) on 4 vCPUs (Intel Xeon).", "Together these used 3.3 vCPU-hours.", "These runs were for 5 cuts of its faces together."]}}